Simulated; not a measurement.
{"title": "A matched pair for the selective deposition of HfO₂: Hf(NMe₂)₄, with phenol as the inhibitor, on W(110) and on Si₃N₄", "precursor": "Hf(NMe₂)₄ [tetrakis(dimethylamido)hafnium]", "inhibitor": "phenol", "series": ["Selective deposition: Hf(NMe₂)₄ [tetrakis(dimethylamido)hafnium], after each inhibitor, on two surfaces. The first is bare W(110), and the second is amorphous Si₃N₄ with 4.3 NH₂ and 4.3 NH per nm²"], "method": "Plane-wave PAW DFT, on periodic slabs. Learned potentials quenched any glass and proposed the poses and paths, and r²SCAN+rVV10 refined the lowest, so it gives the structures, bond lengths and charges. The other functionals' energies are single points on those structures, with hybrids only where the slab has a gap. A lower pose or path may exist, and only a few sorts of first reaction were searched. On a layer those were up to three sorts at what is left of the surface, and one attack on the inhibitor.", "known_errors": "Such calculations failed our test of whether they predict a measured selectivity. A kinetic rule, which we fixed beforehand, turned their energies into a call of growth on one surface, on the other, or with no selectivity. It was right for 22 of 50 published cases (44%), where always saying “no selectivity” is right for 25. Of the 25 selective cases it got 6 and had 3 backwards, and it called 9 of the other 25 selective. Where all the functionals agreed it was right for 19 of 38. On 24 further cases it got 11, as does that same guess. This tests the slabs, the energies and that rule together, and says nothing of any one energy's accuracy. The simpler comparisons of rates that are given here weren't tested themselves, and neither they nor the methods' agreement should be read as a forecast of whether or where a film grows. Each surface is one small, ideal patch, which is taken to stay as it is. A rate is that of the most reactive site that was found, however scarce, so a face with few such sites can seem as reactive as one with many. Steps, grain boundaries, dirt, later reactions, the precursor's decomposition in the gas and the growth of nuclei are left out, so a ratio of first steps' rates isn't a film's selectivity. This method's transition states missed our check against measurements: r²SCAN+rVV10 put 18 of 19, mostly of small molecules on silicon and metals, lower against the gas than experiments do, and was off by 0.38 eV on average (76% of their mean size, or 3.7 decades in a rate at 250 °C), and rev-vdW-DF2 by 0.30 eV (59%). A second check judged r²SCAN+rVV10's mean errors by pass marks that we fixed beforehand. Its measurements are mostly of small molecules, and its desorptions mostly of weakly bound ones, near 200 K. The 55 free-energy barriers to desorption from metals were 22% off, mostly too high, which passes, but is no better than guessing one value for all (rev-vdW-DF2 was 30% off, mostly too low, and misses). Without Au and Ag r²SCAN+rVV10's error is 32%, which would miss. The 31 on bare oxides and graphite were 18% off, which passes (rev-vdW-DF2 was 29% off, and misses). The 20 prefactors of desorption were 1.5 decades off, mostly too high, which only just passes, but is no better than guessing one value for all. The 16 free-energy barriers to a first reaction on metals were 26% off, mostly too low, which misses (rev-vdW-DF2 was 26% off, mostly too low, and misses). The 14 free-energy barriers to a layer's decomposition on metals were 51% off, mostly too high, which misses, and is no better than guessing one value for all (rev-vdW-DF2 was 50% off, and misses). The worst was four times too high, in a perfect layer that left its fragments no free site, and 3 more layers gave no value. The 10 chances that a precursor reacts at a collision were 4.2 decades off, too high in 8, which misses, and is no better than guessing one value for all (rev-vdW-DF2 was 4.0 decades off, too high in 8, and misses). About half of those references are our estimates from the dose that saturates a face, whereas the calculation is for its best site. The 12 chances that H₂ or CH₄ reacts at a collision with a metal were 1.6 decades off, too high in 12, which passes (rev-vdW-DF2 was 1.0 decades off, too high in 10, and passes). The 43 full layers' densities were 27% off, which misses. On metals the outcome was right for 42 of 43 molecules that react on heating, and 18 of 27 that leave whole, which misses. Another 5 of its slowest cases hadn't ended. No rate was checked for a precursor of Mo, Ru or Hf, on a native oxide, or for any precursor on a layer. The Si₃N₄ slab isn't in its lowest form. The values here count from the slab as it was prepared, unless they say otherwise.", "definitions": "Energies are electronic ones, in eV, with no zero-point term. A binding energy, a top and a reaction energy count from the surface and the molecule apart, and are negative where they lie lower. A reaction's top is its highest saddle, or what stands in for one, and its products may lie higher still. Its barrier is that top above the whole molecule's bound state, as it's given. No barrier was searched between that state and the gas or a path's start, so the desorption barrier is taken as the binding's size. A reaction's values are those of the site where its path was followed, and its product may lie lower at another. A table of the fastest reaction's rates takes each method's own fastest at each temperature. But on a layer each reaction's way in from the gas was followed too, and gives the top where it's the harder step. A star marks what is bound to the surface, and ·H a molecule or ligand that has taken up a hydrogen.", "rates": {"about": "Rates are by transition-state theory, from each named method's energies on r²SCAN+rVV10's structures, with a value for each temperature. The spread is the range of the methods' logarithms. rev-vdW-DF2 and optB88-vdW are close kin, so their agreement shows little. Gases are ideal, with their translation, rigid rotation, symmetry number and spin. Calculated vibrations are r²SCAN+rVV10's harmonic ones, of the whole molecule and of the surface's light atoms that it engages. A small imaginary one counts as real, and any under 50 cm⁻¹ is raised to that. Estimated vibrations come from a rule of ours, which turns a gas's rigid motions into soft vibrations and is fitted to calculated ones, so their prefactors are only typical ones. On 919 calculated states, most of them outside that fit, it misses the free energy's thermal part by 12% on average (about 13-fold in a rate at 280 °C), and by far more with bulky ligands, so it's shifted to match a like calculated state where there is one. For a bulky precursor that is bonded or reacting on an insulator's layer, that shift instead comes from fits of ours to how tightly its structure is held, made on about 4,000 calculated states. With each face left out in turn, they miss those states' thermal part by 5% on average (about threefold in a rate at 250 °C). They're less sure in the most crowded states, and at a top that is no saddle. On a conductor's layer the same fits are used, and are less sure, since they were made on insulators. They're corrected there by half of their mean miss on the clean face, for that precursor or else for others. Every site is taken to cover 0.2 nm², to match the calculated one, to ignore its neighbours and to trap each molecule that strikes it while it's empty. Desorption follows from that by detailed balance. “At once” marks a constant over kT/h, about 10¹³ s⁻¹, where this theory fails and no spread is given. A reaction's rate is how fast an unreacted site is converted for good, if that were its only reaction. A product can fall back until its by-product leaves, or until a further step uses it up, which is assumed to take a second. Only the time that a site spends unreacted is counted, so a rate can exceed that step's. An H atom that splits off an arriving molecule on a metal is assumed not to return. The rate includes the wait for a molecule, so it can't exceed the collisions, and methods that all reach that limit may still differ on the barrier. Tunnelling, other conformers and a weakly bound molecule's free gliding are left out, so the spread isn't the whole error. These are single steps on an ideal face, and not rates of growth.", "celsius": [150, 250, 350], "pressures_Pa": {"precursor": 10, "inhibitor": 100}}, "surfaces": {"W(110)": {"is": "bare W(110)", "work_function_eV": {"r²SCAN+rVV10": 4.99}}, "Si₃N₄": {"is": "amorphous Si₃N₄ with 4.3 NH₂ and 4.3 NH per nm²", "note": "This is one patch of 1.2 nm² of one glass, whose sites differ from each other and from other patches'. Its top has tetrahedra that share an edge, which may be unusually reactive.", "slab's_band_edges_from_the_vacuum_eV": {"r²SCAN+rVV10": {"highest_filled": -4.53, "lowest_empty": -0.76}, "HSE06-D3(BJ)": {"highest_filled": -5.15, "lowest_empty": -0.75}}}}, "precursor_on_the_clean_surfaces": {"W(110)": {"cell": "1.13 nm², 64 atoms before the gas, 3×3 k-points and 510 eV", "whole_molecule": {"held_by": "3 bonds between its Hf and the face's W and 3 bonds between its N and the face's W", "shortest_distances_Å": {"its Hf to the face's W": 2.97, "its N to the face's W": 2.3}, "its_most_stretched_bond": "Hf–N, by 7%", "bader_charge_of_the_bound_molecule_e": -0.37, "binding_energy_eV": {"r²SCAN+rVV10": -4.02, "rev-vdW-DF2": -3.41, "optB88-vdW": -3.36, "spread": "0.66 eV (16%)"}, "vibrations": "calculated", "desorption": {"log10_prefactor_per_second_at_250_C": 23.8, "log10_rate_constant_per_second": {"r²SCAN+rVV10": [-23.7, -14.6, -8.5], "rev-vdW-DF2": [-16.6, -8.8, -3.6], "optB88-vdW": [-15.9, -8.3, -3.2], "spread": [7.8, 6.3, 5.3]}}}, "fastest_reaction_by_r²SCAN+rVV10_at_250_C": {"equation": "Hf(NMe₂)₄ → C₈H₂₃HfN₄* + H*, by C–H scission", "sort": "scission of one of its C–H bonds", "lengths_at_its_top_Å": {"C–H, parting": 1.48}, "bader_charge_of_the_gas's_atoms_at_its_end_e": -1.24, "barrier_eV": {"r²SCAN+rVV10": 0.4, "rev-vdW-DF2": 0.37, "optB88-vdW": 0.44, "spread": "0.07 eV (18%)"}, "top_eV": {"r²SCAN+rVV10": -3.62, "rev-vdW-DF2": -3.04, "optB88-vdW": -2.92, "spread": "0.70 eV (19%)"}, "reaction_energy_eV": {"r²SCAN+rVV10": -4.89, "rev-vdW-DF2": -4.13, "optB88-vdW": -3.96, "spread": "0.93 eV (19%)"}, "vibrations": "calculated", "log10_prefactor_per_second_at_250_C": 13.2}, "log10_rate_of_the_fastest_reaction_per_site_per_second": {"r²SCAN+rVV10": [4.1, 4.1, 4.0], "rev-vdW-DF2": [4.1, 4.1, 4.0], "optB88-vdW": [4.1, 4.1, 4.0], "spread": [0.0, 0.0, 0.0]}, "other_reactions": [{"equation": "Hf(NMe₂)₄ → Hf(NMe₂)₃* + NMe₂*", "doubts": ["Some of these results are doubtful; see the notes after them."], "r²SCAN+rVV10": {"reaction_energy_eV": -4.24}, "notes_on_the_results": {"doubts": ["At 250 °C its product mostly falls back.", "One of its bonds parts where no saddle was located, so its saddle is that of another stage."]}}]}, "Si₃N₄": {"cell": "1.16 nm², 105 atoms before the gas, 1×1 k-points and 510 eV", "doubts": ["Some of these results are doubtful; see the notes after them."], "whole_molecule": {"held_by": "1 bond between its N and the face's Si and 2 bonds between its Hf and the face's N", "shortest_distances_Å": {"its N to the face's Si": 1.94, "its Hf to the face's N": 2.43}, "its_most_stretched_bond": "Hf–N, by 20%", "bader_charge_of_the_bound_molecule_e": -0.08, "binding_energy_eV": {"r²SCAN+rVV10": -1.25, "rev-vdW-DF2": -0.98, "optB88-vdW": -1.29, "HSE06-D3(BJ)": -1.34, "ωB97M-V": -1.46, "spread": "0.48 eV (38%)"}, "vibrations": "calculated", "desorption": {"log10_prefactor_per_second_at_250_C": 23.6, "log10_rate_constant_per_second": {"r²SCAN+rVV10": [10.5, 13.0, "at once"], "rev-vdW-DF2": ["at once", "at once", "at once"], "optB88-vdW": [9.9, 12.6, "at once"], "HSE06-D3(BJ)": [9.3, 12.1, "at once"], "ωB97M-V": [7.9, 10.9, 13.0]}}}, "fastest_reaction_by_r²SCAN+rVV10_at_250_C": {"equation": "N–H* + Hf(NMe₂)₄ → N–Hf(NMe₂)₃* + HNMe₂", "doubts": ["Some of these results are doubtful; see the notes after them."], "sort": "exchange of its NMe₂ with the face's N–H", "lengths_at_its_top_Å": {"N–H, parting": 1.32, "H–N, forming": 1.27, "Hf–N, forming": 2.56}, "barrier_eV": {"r²SCAN+rVV10": 0.34, "rev-vdW-DF2": 0.35, "optB88-vdW": 0.35, "HSE06-D3(BJ)": 0.41, "ωB97M-V": 0.47, "spread": "0.13 eV (38%)"}, "top_eV": {"r²SCAN+rVV10": -0.91, "rev-vdW-DF2": -0.63, "optB88-vdW": -0.94, "HSE06-D3(BJ)": -0.93, "ωB97M-V": -0.99, "spread": "0.36 eV (40%)"}, "reaction_energy_with_the_by_product_in_the_gas_eV": {"r²SCAN+rVV10": -0.33, "rev-vdW-DF2": -0.21, "optB88-vdW": -0.4, "HSE06-D3(BJ)": -0.52, "ωB97M-V": -0.39, "spread": "0.31 eV (94%)"}, "the_same_with_the_product_settled_to_a_lower_form_which_the_rates_do_not_use_eV": {"r²SCAN+rVV10": -1.11, "rev-vdW-DF2": -0.92, "optB88-vdW": -1.14, "HSE06-D3(BJ)": -1.28, "ωB97M-V": -1.27, "spread": "0.36 eV (32%)"}, "desorption_barrier_of_the_by_product_eV": {"r²SCAN+rVV10": 0.65, "rev-vdW-DF2": 0.51, "optB88-vdW": 0.64, "HSE06-D3(BJ)": 0.53, "ωB97M-V": 0.73, "spread": "0.22 eV (34%)"}, "vibrations": "calculated", "log10_prefactor_per_second_at_250_C": 13.1, "notes_on_the_results": {"doubts": ["A neighbouring proton served, and at the path's end its group hasn't got the reacting group's own in return.", "On its path the molecule comes near its periodic image, so the values include that contact."]}}, "log10_rate_of_the_fastest_reaction_per_site_per_second": {"r²SCAN+rVV10": [3.3, 1.8, 0.5], "rev-vdW-DF2": [0.6, -0.8, -1.7], "optB88-vdW": [3.8, 2.1, 0.8], "HSE06-D3(BJ)": [3.8, 2.1, 0.7], "ωB97M-V": [3.9, 2.6, 1.1], "spread": [3.3, 3.4, 2.8]}, "other_reactions": [{"equation": "Hf(NMe₂)₄ → HfC₈H₂₄N₄*, with new covalent bonds, with further changes of bonds", "doubts": ["Some of these results are doubtful; see the notes after them."], "r²SCAN+rVV10": {"reaction_energy_eV": -2.14}, "notes_on_the_results": {"doubts": ["Bonds other than its own changed too, and the energies include that.", "Its reaction energy is that of a lower form of the product, to which no way was calculated."]}}], "notes_on_the_results": {"doubts": ["The bound molecule has a bond far longer than in the gas (Hf–N, by 20%), so it's only loosely called whole."]}}}, "inhibitor_on_the_clean_surfaces": {"W(110)": {"cell": "1.13 nm², 64 atoms before the gas, 3×3 k-points and 540 eV", "whole_molecule": {"held_by": "9 bonds between its C and the face's W and 1 bond between its O and the face's W", "shortest_distances_Å": {"its C to the face's W": 2.18, "its O to the face's W": 2.35}, "its_most_stretched_bond": "C–C, by 6%", "bader_charge_of_the_bound_molecule_e": -1.19, "binding_energy_eV": {"r²SCAN+rVV10": -3.15, "rev-vdW-DF2": -2.67, "optB88-vdW": -2.39, "spread": "0.76 eV (24%)"}, "vibrations": "calculated", "desorption": {"log10_prefactor_per_second_at_250_C": 19.0, "log10_rate_constant_per_second": {"r²SCAN+rVV10": [-19.0, -11.7, -6.8], "rev-vdW-DF2": [-13.3, -7.1, -3.0], "optB88-vdW": [-10.0, -4.4, -0.7], "spread": [9.0, 7.3, 6.1]}}}, "fastest_reaction_by_r²SCAN+rVV10_at_250_C": {"equation": "phenol → OPh* + H*, by O–H scission", "sort": "scission of its O–H bond", "lengths_at_its_top_Å": {"O–H, parting": 1.22}, "bader_charge_of_the_gas's_atoms_at_its_end_e": -1.88, "barrier_eV": {"r²SCAN+rVV10": 0.33, "rev-vdW-DF2": 0.31, "optB88-vdW": 0.33, "spread": "0.02 eV (6%)"}, "top_eV": {"r²SCAN+rVV10": -2.82, "rev-vdW-DF2": -2.36, "optB88-vdW": -2.06, "spread": "0.76 eV (27%)"}, "vibrations": "calculated", "log10_prefactor_per_second_at_250_C": 13.0}, "log10_rate_of_the_fastest_reaction_per_site_per_second": {"r²SCAN+rVV10": [5.4, 5.4, 5.3], "rev-vdW-DF2": [5.4, 5.4, 5.3], "optB88-vdW": [5.4, 5.4, 5.3], "spread": [0.0, 0.0, 0.0]}, "other_reactions": [{"equation": "phenol → C₆H₅O* + H*, by C–H scission"}]}, "Si₃N₄": {"cell": "1.16 nm², 105 atoms before the gas, 1×1 k-points and 540 eV", "whole_molecule": {"held_by": "1 hydrogen bond between its H and the face's N and 1 hydrogen bond between its O and the face's H", "shortest_distances_Å": {"its H to the face's N": 1.67, "its O to the face's H": 2.2}, "its_most_stretched_bond": "O–H, by 5%", "bader_charge_of_the_bound_molecule_e": -0.07, "binding_energy_eV": {"r²SCAN+rVV10": -1.11, "rev-vdW-DF2": -1.01, "optB88-vdW": -1.17, "HSE06-D3(BJ)": -1.19, "ωB97M-V": -1.09, "spread": "0.18 eV (16%)"}, "vibrations": "calculated", "desorption": {"log10_prefactor_per_second_at_250_C": 17.8, "log10_rate_constant_per_second": {"r²SCAN+rVV10": [5.7, 8.0, 9.6], "rev-vdW-DF2": [6.8, 8.9, 10.3], "optB88-vdW": [5.0, 7.5, 9.1], "HSE06-D3(BJ)": [4.8, 7.3, 8.9], "ωB97M-V": [5.9, 8.2, 9.7], "spread": [2.0, 1.6, 1.4]}}}, "fastest_reaction_by_r²SCAN+rVV10_at_250_C": {"equation": "phenol → OPh* + H*, by O–H scission, opening one of the face's Si–N bonds", "sort": "scission of its O–H bond", "lengths_at_its_top_Å": {"O–H, parting": 2.26, "N–Si, parting": 1.92, "H–N, forming": 1.02, "O–Si, forming": 2.34}, "bader_charge_of_the_gas's_atoms_at_its_end_e": -0.49, "barrier_eV": {"r²SCAN+rVV10": 1.2, "rev-vdW-DF2": 1.13, "optB88-vdW": 1.19, "HSE06-D3(BJ)": 1.25, "ωB97M-V": 1.27, "spread": "0.14 eV (12%)"}, "top_eV": {"r²SCAN+rVV10": 0.1, "rev-vdW-DF2": 0.12, "optB88-vdW": 0.02, "HSE06-D3(BJ)": 0.07, "ωB97M-V": 0.18, "spread": "0.16 eV (160%)"}, "vibrations": "calculated", "log10_prefactor_per_second_at_250_C": 12.7}, "log10_rate_of_the_fastest_reaction_per_site_per_second": {"r²SCAN+rVV10": [-2.1, -1.5, -1.6], "rev-vdW-DF2": [-2.2, -1.8, -1.8], "optB88-vdW": [-1.5, -0.8, -0.8], "HSE06-D3(BJ)": [-2.3, -1.3, -1.4], "ωB97M-V": [-3.0, -2.3, -2.0], "spread": [1.5, 1.5, 1.2]}, "other_reactions": [{"equation": "NH₂* + phenol → OPh* + NH₃", "r²SCAN+rVV10": {"reaction_energy_with_the_by_product_in_the_gas_eV": -0.73}}]}}, "inhibitor_layers": {"W(110)": {"form": "a layer of C₆H₅O from phenol, held by O–W and C–W bonds (phenol → C₆H₅O* + ½ H₂)", "molecules_in_the_cell": 4, "molecules_per_nm2": 2.7, "height_Å": 3.5, "bonds_to_the_face": {"O–W": {"for_each_molecule": 1.2, "mean_Å": 2.1}, "C–W": {"for_each_molecule": 6.8, "mean_Å": 2.42}}, "share_of_the_face_hidden_from_above": 0.88, "widest_opening_from_above_Å": 2.3, "widest_opening_with_one_missing_Å": 3.4, "energy_of_adding_the_first_eV": {"r²SCAN+rVV10": -3.42, "rev-vdW-DF2": -3.08, "optB88-vdW": -2.92, "spread": "0.50 eV (15%)"}}, "Si₃N₄": {"form": "a layer of C₆H₅O and H from phenol, held by O–Si bonds, in which each molecule has opened one of the face's own bonds (phenol → C₆H₅O* + H*)", "doubts": ["Some of these results are doubtful; see the notes after them."], "molecules_in_the_cell": 2, "molecules_per_nm2": 1.7, "height_Å": 4.6, "bonds_to_the_face": {"O–Si": {"for_each_molecule": 1.0, "mean_Å": 1.67}}, "share_of_the_face_hidden_from_above": 0.52, "widest_opening_from_above_Å": 4.8, "widest_opening_with_one_missing_Å": 8.1, "face's_protons_left_in_the_cell": {"N–H": 17}, "energy_of_adding_the_first_eV": {"r²SCAN+rVV10": -1.89, "rev-vdW-DF2": -1.61, "optB88-vdW": -1.81, "HSE06-D3(BJ)": -1.89, "ωB97M-V": -1.92, "spread": "0.31 eV (16%)"}, "notes_on_the_results": {"doubts": ["Its first molecule's energy is -1.89 eV in r²SCAN+rVV10, where the separate calculation of its reactions on the clean face gave -1.45, at another site or in another pose or cell."]}}}, "precursor_on_a_full_layer": {"W(110)": {"cell": "1.48 nm², with 132 atoms in the slab and its layer, 2×2 k-points and a cutoff of 540 eV", "whole_molecule": {"held_by": "no bond or hydrogen bond, going by distances", "shortest_distances_Å": {"its Hf to an inhibitor's H": 3.11}, "height_of_its_Hf_above_the_undisturbed_layer's_highest_heavy_atom_Å": 1.3, "bader_charge_of_the_bound_molecule_e": 0.02, "binding_energy_eV": {"r²SCAN+rVV10": -1.03, "rev-vdW-DF2": -0.85, "optB88-vdW": -1.19, "spread": "0.34 eV (33%)"}, "vibrations": "estimated", "desorption": {"log10_prefactor_per_second_at_250_C": 19.1, "log10_rate_constant_per_second": {"r²SCAN+rVV10": [8.2, 10.3, 11.7], "rev-vdW-DF2": [10.3, 12.0, 13.1], "optB88-vdW": [6.3, 8.8, 10.4], "spread": [4.0, 3.2, 2.7]}}}, "fastest_reaction_by_r²SCAN+rVV10_at_250_C": {"equation": "Hf(NMe₂)₄ → C₈H₂₃HfN₄* + H*, by C–H scission", "doubts": ["Some of these results are doubtful; see the notes after them."], "sort": "scission of one of its C–H bonds", "lengths_at_its_top_Å": {"C–H, parting": 1.78}, "barrier_eV": {"r²SCAN+rVV10": 0.95, "rev-vdW-DF2": 0.88, "optB88-vdW": 0.87, "spread": "0.08 eV (8%)"}, "reaction_energy_eV": {"r²SCAN+rVV10": -0.24, "rev-vdW-DF2": -0.14, "optB88-vdW": -0.48, "spread": "0.34 eV (142%)"}, "vibrations": "estimated", "log10_prefactor_per_second_at_250_C": 11.0, "notes_on_the_results": {"doubts": ["By r²SCAN+rVV10 at 250 °C its H could return within a second, so its rate holds only if that H is carried off.", "Its product has a HfC₈H₂₃N₄ with no bond to the face or the layer. Whether that would stay wasn't calculated."]}}, "log10_rate_of_the_fastest_reaction_per_site_per_second": {"r²SCAN+rVV10": [-2.2, -2.6, -2.9], "rev-vdW-DF2": [-3.4, -3.6, -3.7], "optB88-vdW": [0.6, -0.3, -1.0], "spread": [4.0, 3.3, 2.7]}, "other_reactions": [{"equation": "Hf(NMe₂)₄ → Hf(NMe₂)₃* + NMe₂*", "r²SCAN+rVV10": {"reaction_energy_eV": -0.72}, "notes_on_the_results": {"doubts": ["At 250 °C its product mostly falls back."]}}, {"equation": "[C₆H₅O]* + Hf(NMe₂)₄ → NMe₂* + [C₆H₅O]Hf(NMe₂)₃*, where the inhibitor's group is in square brackets", "doubts": ["Some of these results are doubtful; see the notes after them."], "r²SCAN+rVV10": {"reaction_energy_eV": -0.46}, "notes_on_the_results": {"doubts": ["At 250 °C its product mostly falls back.", "Its saddle wasn't followed down to the reactants and the products."]}}]}, "Si₃N₄": {"note": "These take the layer as given, though r²SCAN+rVV10 doesn't show it to stay at 150 or 350 °C.", "cell": "1.16 nm², with 131 atoms in the slab and its layer, 1×1 k-points and a cutoff of 540 eV", "not_searched": ["The clean face's reaction Hf(NMe₂)₄ → HfC₈H₂₄N₄*, with new covalent bonds, with further changes of bonds wasn't searched here."], "whole_molecule": {"held_by": "hydrogen bonding of its N to the face's H", "shortest_distances_Å": {"its N to the face's H": 2.35}, "height_of_its_Hf_above_the_undisturbed_layer's_highest_heavy_atom_Å": -0.2, "bader_charge_of_the_bound_molecule_e": 0.0, "binding_energy_eV": {"r²SCAN+rVV10": -1.13, "rev-vdW-DF2": -0.99, "optB88-vdW": -1.41, "HSE06-D3(BJ)": -1.24, "ωB97M-V": -1.24, "spread": "0.42 eV (37%)"}, "vibrations": "estimated", "desorption": {"log10_prefactor_per_second_at_250_C": 19.1, "log10_rate_constant_per_second": {"r²SCAN+rVV10": [7.0, 9.3, 10.9], "rev-vdW-DF2": [8.7, 10.7, 12.0], "optB88-vdW": [3.6, 6.6, 8.6], "HSE06-D3(BJ)": [5.6, 8.2, 9.9], "ωB97M-V": [5.6, 8.2, 9.9], "spread": [5.1, 4.1, 3.4]}}}, "fastest_reaction_by_r²SCAN+rVV10_at_250_C": {"equation": "N–H* + Hf(NMe₂)₄ → N–Hf(NMe₂)₃* + HNMe₂", "sort": "exchange of its NMe₂ with the face's N–H", "lengths_at_its_top_Å": {"N–H, parting": 1.26, "H–N, forming": 1.36, "Hf–N, forming": 2.37}, "barrier_eV": {"r²SCAN+rVV10": 0.87, "rev-vdW-DF2": 0.95, "optB88-vdW": 0.95, "HSE06-D3(BJ)": 0.92, "ωB97M-V": 0.98, "spread": "0.11 eV (13%)"}, "reaction_energy_with_the_by_product_in_the_gas_eV": {"r²SCAN+rVV10": -0.95, "rev-vdW-DF2": -0.65, "optB88-vdW": -1.0, "HSE06-D3(BJ)": -1.08, "ωB97M-V": -1.17, "spread": "0.52 eV (55%)"}, "desorption_barrier_of_the_by_product_eV": "The products lie under 0.1 eV higher apart than where the path ended, which may be a strained state.", "vibrations": "calculated and estimated", "log10_prefactor_per_second_at_250_C": 10.5}, "log10_rate_of_the_fastest_reaction_per_site_per_second": {"r²SCAN+rVV10": [-1.4, -2.1, -2.5], "rev-vdW-DF2": [-4.0, -4.2, -4.3], "optB88-vdW": [0.3, -0.1, -0.9], "HSE06-D3(BJ)": [-0.7, -1.4, -2.0], "ωB97M-V": [-1.4, -2.0, -2.5], "spread": [4.3, 4.1, 3.4]}}}, "precursor_on_a_layer_with_one_molecule_missing": {"W(110)": {"cell": "1.48 nm², with 120 atoms in the slab and its layer, 2×2 k-points and a cutoff of 540 eV", "not_searched": ["No further reaction was searched, since in the learned potential the precursor reacts freely with the face itself."], "whole_molecule": {"held_by": "no bond or hydrogen bond, going by distances", "shortest_distances_Å": {"its H to the face's W": 2.89}, "height_of_its_Hf_above_the_undisturbed_layer's_highest_heavy_atom_Å": 3.3, "bader_charge_of_the_bound_molecule_e": -0.02, "binding_energy_eV": {"r²SCAN+rVV10": -1.1, "rev-vdW-DF2": -0.87, "optB88-vdW": -1.15, "spread": "0.28 eV (25%)"}, "vibrations": "estimated", "desorption": {"log10_prefactor_per_second_at_250_C": 19.1, "log10_rate_constant_per_second": {"r²SCAN+rVV10": [7.3, 9.6, 11.1], "rev-vdW-DF2": [10.0, 11.8, 12.9], "optB88-vdW": [6.8, 9.2, 10.7], "spread": [3.2, 2.6, 2.2]}}}, "fastest_reaction_by_r²SCAN+rVV10_at_250_C": {"equation": "Hf(NMe₂)₄ → C₈H₂₃HfN₄* + H*, by C–H scission", "doubts": ["Some of these results are doubtful; see the notes after them."], "sort": "scission of one of its C–H bonds", "lengths_at_its_top_Å": {"C–H, parting": 1.78}, "barrier_eV": {"r²SCAN+rVV10": 0.65, "rev-vdW-DF2": 0.65, "optB88-vdW": 0.72, "spread": "0.07 eV (11%)"}, "top_eV": {"r²SCAN+rVV10": -0.46, "rev-vdW-DF2": -0.23, "optB88-vdW": -0.43, "spread": "0.23 eV (50%)"}, "reaction_energy_eV": {"r²SCAN+rVV10": -1.58, "rev-vdW-DF2": -1.21, "optB88-vdW": -1.33, "spread": "0.37 eV (23%)"}, "vibrations": "estimated", "log10_prefactor_per_second_at_250_C": 11.6, "notes_on_the_results": {"doubts": ["By r²SCAN+rVV10 at 250 °C its H could return within a second, so its rate holds only if that H is carried off.", "Its saddle wasn't followed down to the reactants and the products."]}}, "log10_rate_of_the_fastest_reaction_per_site_per_second": {"r²SCAN+rVV10": [3.0, 1.7, 0.9], "rev-vdW-DF2": [0.2, -0.5, -1.0], "optB88-vdW": [2.6, 1.4, 0.6], "spread": [2.8, 2.2, 1.9]}}, "Si₃N₄": {"note": "These take the layer as given, though r²SCAN+rVV10 doesn't show it to stay at 150 or 350 °C.", "cell": "1.16 nm², with 118 atoms in the slab and its layer, 1×1 k-points and a cutoff of 540 eV", "not_searched": ["The clean face's reaction Hf(NMe₂)₄ → HfC₈H₂₄N₄*, with new covalent bonds, with further changes of bonds wasn't searched here."], "whole_molecule": {"held_by": "bonding of its Hf to the face's N and hydrogen bonding of its N to the face's H", "shortest_distances_Å": {"its N to the face's H": 2.07, "its Hf to the face's N": 2.59}, "height_of_its_Hf_above_the_undisturbed_layer's_highest_heavy_atom_Å": -1.1, "bader_charge_of_the_bound_molecule_e": -0.01, "binding_energy_eV": {"r²SCAN+rVV10": -1.13, "rev-vdW-DF2": -0.93, "optB88-vdW": -1.31, "HSE06-D3(BJ)": -1.23, "ωB97M-V": -1.22, "spread": "0.38 eV (34%)"}, "vibrations": "estimated", "desorption": {"log10_prefactor_per_second_at_250_C": 21.2, "log10_rate_constant_per_second": {"r²SCAN+rVV10": [8.8, 11.2, 12.8], "rev-vdW-DF2": [11.1, "at once", "at once"], "optB88-vdW": [6.6, 9.4, 11.3], "HSE06-D3(BJ)": [7.6, 10.2, 12.0], "ωB97M-V": [7.8, 10.3, 12.1], "spread": [4.5, null, null]}}}, "fastest_reaction_by_r²SCAN+rVV10_at_250_C": {"equation": "N–H* + Hf(NMe₂)₄ → N–Hf(NMe₂)₃* + HNMe₂", "sort": "exchange of its NMe₂ with the face's N–H", "lengths_at_its_top_Å": {"N–H, parting": 1.24, "H–N, forming": 1.34, "Hf–N, forming": 2.37}, "barrier_eV": {"r²SCAN+rVV10": 0.36, "rev-vdW-DF2": 0.43, "optB88-vdW": 0.41, "HSE06-D3(BJ)": 0.42, "ωB97M-V": 0.4, "spread": "0.07 eV (19%)"}, "top_eV": {"r²SCAN+rVV10": -0.76, "rev-vdW-DF2": -0.5, "optB88-vdW": -0.91, "HSE06-D3(BJ)": -0.81, "ωB97M-V": -0.81, "spread": "0.41 eV (54%)"}, "reaction_energy_with_the_by_product_in_the_gas_eV": {"r²SCAN+rVV10": -1.16, "rev-vdW-DF2": -0.99, "optB88-vdW": -1.3, "HSE06-D3(BJ)": -1.32, "ωB97M-V": -1.33, "spread": "0.34 eV (29%)"}, "desorption_barrier_of_the_by_product_eV": {"r²SCAN+rVV10": 0.19, "rev-vdW-DF2": 0.05, "optB88-vdW": 0.19, "HSE06-D3(BJ)": 0.12, "ωB97M-V": 0.26, "spread": "0.21 eV (111%)"}, "vibrations": "calculated and estimated", "log10_prefactor_per_second_at_250_C": 11.3}, "log10_rate_of_the_fastest_reaction_per_site_per_second": {"r²SCAN+rVV10": [3.3, 1.6, 0.4], "rev-vdW-DF2": [0.3, -0.9, -1.7], "optB88-vdW": [4.1, 3.0, 1.6], "HSE06-D3(BJ)": [3.8, 2.1, 0.8], "ωB97M-V": [3.8, 2.1, 0.8], "spread": [3.8, 3.9, 3.3]}}}, "comparison": {"about": "These are calculated steps on ideal slabs, and no forecast of whether or where a film grows, even where the methods agree. A rule that we built on such steps called 22 of 50 published cases of selective deposition rightly (44%), where always saying “no selectivity” gets 25. What follows comes from the same states as the rates above. The precursor's uptake is how often an empty site gains it for at least a second. Where the bound molecule stays that long, every collision is assumed to count, less any that a calculated saddle before that state turns back. Otherwise it's the collisions times the chance of its likeliest reaction that leaves its central atom there. It has a range where a product can fall back or carry that atom off, or where the whole molecule, if it ignored its neighbours, would fill most sites but leaves within a second, as the further step that uses that state up takes a second or no time. Where r²SCAN+rVV10 has a by-product leave within that second, its calculated exit is the further step, and gives no range. By our own criterion the inhibitor stays where a lone molecule takes the layer's form within 100 s at 100 Pa, and then can't return to the gas within a second. A form that loses an H to a metal, or an acidic one to a bare metallic nitride's N or a metal's adsorbed O (whose hop to the metal is assumed), stays instead unless it's over 0.2 eV uphill in free energy, with that H adsorbed or gone as H₂ at 0.1 Pa, and always where we lack the H's energy. The layer is then taken to be complete, unless heat removes one of its molecules, or takes one over the top of a scission on a metal (other than a β hydrogen's), within a second, which may only thin it, and the precursor then has no rate. Nor has it where a form that wouldn't last crosses such a top, or loses one of two fragments other than H, sooner than it returns to the gas. Otherwise, where no form stays the surface is taken to be clean, though a few molecules may still break there, and where only another form does, whose layer wasn't calculated, the precursor has no rate. A layer is full by our own cut-off on what a further molecule gains, and a missing molecule's site is as it was before the inhibitor came. Further bonds, cross-links and reactions of a molecule's leftover ligands are left out, and only a few sorts of loss were searched. A form that has given off a by-product is assumed not to return, though on a hydroxylated oxide it might, by taking a neighbouring OH's proton.", "the_inhibitor's_fate": {"W(110)": {"note": "These leave out its decomposition, which has no calculated rate.", "r²SCAN+rVV10": ["stays unless it decomposes", "stays unless it decomposes", "stays unless it decomposes"], "rev-vdW-DF2": ["stays unless it decomposes", "stays unless it decomposes", "stays unless it decomposes"], "optB88-vdW": ["stays unless it decomposes", "stays unless it decomposes", "stays unless it decomposes"]}, "Si₃N₄": {"note": "These leave out its decomposition, which has no calculated rate.", "r²SCAN+rVV10": ["doesn't stay by the paths that were found", "stays", "stays in another form"], "rev-vdW-DF2": ["doesn't stay by the paths that were found", "stays", "stays in another form"], "optB88-vdW": ["stays", "stays", "stays in another form"], "HSE06-D3(BJ)": ["doesn't stay by the paths that were found", "stays", "stays in another form"], "ωB97M-V": ["doesn't stay by the paths that were found", "reacts too slowly to stay", "stays"]}}, "log10_of_the_precursor's_uptake_on_W(110)_over_that_on_Si₃N₄": {"without the inhibitor": {"r²SCAN+rVV10": [0.8, 2.3, 3.5], "rev-vdW-DF2": [3.5, 4.9, 5.8], "optB88-vdW": [0.3, 1.9, 3.3], "spread": [3.2, 3.0, 2.5]}}, "at_250_C": {"the inhibitor": "By r²SCAN+rVV10, on W(110) the inhibitor stays unless it decomposes, and on Si₃N₄ it stays. On W(110) one more molecule would still lower the free energy, by about 0.5 eV, so a real layer may be denser, and may block better. On W(110) no rate is given for the layer's loss by heat or H₂O. On Si₃N₄ no rate is given for the layer's loss by heat or H₂O. By ωB97M-V, on Si₃N₄ it reacts too slowly to stay.", "without the inhibitor": "By r²SCAN+rVV10, on W(110) the precursor binds by 4.0 eV and stays, and is assumed to be taken up at every collision, which is an upper limit, as any barrier on its way in is left out. On Si₃N₄ the precursor is taken up by reacting (N–H* + Hf(NMe₂)₄ → N–Hf(NMe₂)₃* + HNMe₂), at about 10^2 s⁻¹. Its calculated uptake is at least tenfold faster on W(110) by all 3 methods. It's over 1 s⁻¹ on both by r²SCAN+rVV10 and optB88-vdW."}}, "run_times": {"about": "Measured hours of all the calculations that this pair draws on, most of which other records share. A card is a GPU.", "programs": ["dft", "dft", "PET-MAD-S 1.6.0", "simple-dftd3 1.7"], "r²SCAN+rVV10": {"core_hours": 1088.93}, "rev-vdW-DF2": {"core_hours": 140.2}, "optB88-vdW": {"core_hours": 121.19}, "HSE06-D3(BJ)": {"core_hours": 44.22, "card_hours": 0.07}, "ωB97M-V": {"core_hours": 192.49, "card_hours": 0.12}, "searches, and other runs": {"core_hours": 432.45, "card_hours": 0.29}}}